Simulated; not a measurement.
{"material": "amorphous WO₃", "defect": "Sb in place of W", "method": "These results are calculated by density functional theory, in the hybrid HSE06 unless a key names another functional. The film is modelled by 6 periodic cells, with no surface, which were chosen from 7 for a low energy and a wide gap. First the learned potential PET-MAD-S 1.6 quenched them from the melt at about 70 K/ps, with springs to keep hot anions from pairing. r²SCAN then aged each by keeping whichever of over 100 local disturbances lowered it, and r²SCAN+rVV10 relaxed it to zero stress. Plain r²SCAN then relaxed its atoms once more. Each site is a random W atom of a cell. The film only relaxes about the defect, and isn't melted or annealed with it, so an impurity that was there during growth may be bonded otherwise. Our plane-wave PAW DFT code relaxed each charge at fixed volume and spin, first in r²SCAN (500 eV) from distorted starts and from the neighbouring charges' structures, and then in HSE06 (450 eV) from the best of those, at Γ. Spin–orbit coupling and zero-point motion are left out. Charged cells have Kumagai and Oba's correction, and vertical levels that of Gake et al., both in our own code, with the film's dielectric constants from perturbation theory in r²SCAN, at Γ in one to three of its cells.", "known_error": "In our tests, mostly on vacancies, H and main-group guests in oxides and nitrides, a site's thermodynamic level in HSE06 moved by 0.05 eV in VASP at the same structures (root mean square), by 0.2 in a cell four times as large, and by 0.2 with 60% more starts, which moved a mean of six sites by 0.1. Most hardly moved, and a few by 1 eV or more. Those starts moved HSE06's vertical levels by 0.4 eV, and formation energies in both HSE06 and r²SCAN by 0.2, apart from two sites in Si₃N₄. Where we compared them, HSE06's gaps of such cells lay from about 1.5 eV under measured ones (SiO₂ and AlN) to about 1 over (Nb₂O₅), so whether a level near an edge is in a real film's gap isn't settled.", "check_against_measurements": "In HSE06, eleven vertical levels in amorphous oxides were 0.9 eV from measured absorption, photoemission and detrapping energies (root mean square), which misses our bar of 0.6, though an absorption also has the attraction that these leave out. The error in a change was 1.2 eV, against 2.1 for predicting none. HSE06's thermodynamic levels in two silicate glasses failed against redox potentials in melts: under 80% of pairs were in order, and changes were worse than predicting none. A melt compensates each charge and these cells don't, and the errors follow the defect's charge, by about 1 eV for each unit.", "definitions": "A level is the Fermi level at which two relaxed charges are equal in energy, whatever barrier lies between them. A vertical level keeps the atoms of its first charge, and has no attraction between electron and hole. Each method's edges are its own highest filled and lowest empty levels of the same cell with nothing added. They can be tail states, and they and the film's own traps can lie on the miscoordinated atoms that a fast quench leaves. U is the level at which a charge gains an electron less that at which it loses one. It is given only at sites where every carrier is on or beside the defect, and the spin on the Sb changes in both steps with no bond between anions made or broken, so its mean needn't be the difference of the mean levels. A carrier counts as spread if under about half of it lies in a sphere of 15 atoms' volume. So small a cell can't hold a shallow, hydrogen-like state. A state with no unpaired electron is spin-restricted. Each method has its own state of each charge, which is the lowest that it found, except that one with a spread carrier has to be 0.7 eV lower to count, and one with a carrier trapped elsewhere 0.5 eV. Charges that weren't tried can be lower, as the film itself can trap further carriers. A bond is any contact within 0.45 Å of the covalent radii's sum that no third atom bridges at over 80°. Formation energies have the Fermi level at the method's own valence edge, and exchange atoms with rhombohedral Sb and bcc W. They leave out what the glass itself gained, where undoing the defect shows a gain. If the Sb held all the change, its formal valence would be the charge plus 6. An atom's spin or share is that in its Voronoi cell.", "charges_tried": ["0", "−1", "−2", "−3"], "site": "5 of 6", "place_angstrom": [3.53, 1.15, 1.07], "bonds_of_the_W_that_was_there_in_r2scan": "O at 1.80, O at 1.86, O at 1.87, O at 1.94, O at 1.97, O at 2.04 Å", "the_host_cells_atoms_by_number_of_bonds_in_r2scan": {"O": {"1": 19, "2": 59, "3": 2, "4": 1}, "W": {"4": 2, "5": 11, "6": 14}}, "structure_before_relaxing_made_from_the_r2scan_host": {"lattice_angstrom": [[13.374, -1.443, -0.63], [-1.447, 11.248, -0.849], [-0.595, -0.816, 14.211]], "positions_angstrom": {"O1": [7.93, -0.95, 10.58], "O2": [1.66, 8.28, 4.82], "O3": [2.89, 4.2, 7.18], "O4": [11.06, 7.32, 10.98], "O5": [3.67, 4.47, -1.03], "O6": [5.8, 1.0, 13.65], "O7": [8.21, 0.71, 8.37], "O8": [-0.3, 8.32, -0.33], "O9": [2.09, 5.77, 5.51], "O10": [-0.54, 13.14, 4.36], "O11": [12.19, 4.43, -0.32], "O12": [3.42, 1.21, 6.12], "O13": [3.46, 5.69, 9.43], "O14": [5.84, 3.75, 13.63], "O15": [7.84, 7.04, 8.69], "O16": [6.9, 5.35, 4.56], "O17": [5.08, 8.54, 5.08], "O18": [1.64, 6.69, -0.65], "O19": [-0.4, 6.8, 5.9], "O20": [3.27, 6.13, 12.15], "O21": [5.88, 5.68, 10.24], "O22": [7.92, 1.1, 1.67], "O23": [0.51, 3.39, 12.7], "O24": [0.62, 9.84, 10.34], "O25": [-3.66, 6.85, 10.05], "O26": [6.2, 7.37, 2.68], "O27": [7.21, 4.53, 8.21], "O28": [2.78, 0.08, 9.19], "O29": [3.03, 1.44, 2.77], "O30": [1.18, 8.39, 12.4], "O31": [1.45, 4.8, 10.67], "O32": [3.33, 8.43, 0.15], "O33": [3.04, 2.9, 9.39], "O34": [4.44, 5.93, 4.45], "O35": [-1.07, 6.34, 11.54], "O36": [5.82, 9.74, 0.2], "O37": [1.35, 10.52, 0.43], "O38": [5.23, 7.59, 11.85], "O39": [3.17, 3.33, 4.43], "O40": [10.3, -0.29, 13.79], "O41": [6.89, 9.04, 7.17], "O42": [3.28, 7.71, 6.97], "O43": [6.28, 10.46, 12.46], "O44": [9.88, 5.69, 12.91], "O45": [1.31, 8.28, 1.88], "O46": [0.8, 8.83, 7.28], "O47": [7.24, 1.49, 10.84], "O48": [0.71, 10.76, 3.5], "O49": [3.08, -0.27, 13.44], "O50": [-1.12, 8.32, 9.1], "O51": [8.71, 9.03, 11.07], "O52": [9.65, 8.48, 6.99], "O53": [9.69, 0.83, 11.44], "O54": [10.35, 3.34, 11.51], "O55": [5.14, 7.86, 8.94], "O56": [5.92, 6.74, 6.68], "O57": [3.69, 9.47, 12.51], "O58": [5.3, 1.23, 9.15], "O59": [9.88, 8.29, 13.41], "O60": [4.44, -0.23, 11.14], "O61": [8.25, 2.56, 13.21], "O62": [5.25, 0.45, 1.33], "O63": [0.55, 3.44, 8.47], "O64": [4.39, 2.77, 0.71], "O65": [1.24, 6.07, 7.99], "O66": [1.91, 1.93, 0.27], "O67": [0.2, -0.36, 9.06], "O68": [4.63, 2.32, 11.52], "O69": [2.16, 1.4, 11.48], "O70": [-0.5, 0.79, 12.27], "O71": [8.54, 5.88, 6.47], "O72": [5.73, 7.0, 0.08], "O73": [8.07, 6.54, 11.33], "O74": [2.95, 8.22, 10.38], "O75": [3.34, 9.81, 3.1], "O76": [7.71, 7.84, 4.97], "O77": [8.01, 3.16, 5.9], "O78": [7.95, 3.98, 10.74], "O79": [5.28, 4.11, 6.17], "O80": [11.86, 4.17, 8.28], "O81": [4.6, 10.06, 7.61], "W82": [3.67, 4.66, 5.5], "W83": [8.65, 2.47, 11.57], "W84": [4.74, 2.51, 13.33], "W85": [8.14, 7.74, 6.88], "W86": [-2.12, 6.05, 13.2], "W87": [4.94, 8.34, 6.91], "W88": [11.49, 5.44, 9.33], "W89": [2.47, 1.43, 4.72], "W90": [1.18, 7.13, 6.41], "W91": [7.0, 0.33, 0.49], "W92": [0.9, 1.63, 12.73], "W93": [4.37, 6.98, 10.23], "W94": [9.6, 7.51, 11.92], "W95": [9.35, -0.67, 12.45], "W96": [2.31, 9.73, 11.35], "W97": [1.75, 9.27, 3.33], "W98": [6.15, 7.06, 4.34], "W99": [7.21, 4.58, 6.31], "W100": [3.75, 1.37, 10.01], "W101": [1.88, 4.44, 8.73], "W102": [7.6, 5.56, 9.77], "W103": [1.95, 4.88, 12.42], "W104": [5.0, 8.32, -0.67], "W105": [-0.01, 9.82, 8.62], "W106": [1.42, 8.78, -0.11], "W107": [7.07, 0.12, 9.47], "Sb108": [3.53, 1.15, 1.07]}}, "gap_in_hse06_ev": 3.59, "gap_in_r2scan_ev": 2.62, "levels": [{"charges": "0/−1", "above_valence_edge_in_hse06_ev": 1.02, "below_conduction_edge_in_hse06_ev": 2.57, "above_valence_edge_in_r2scan_ev": 0.47, "notes_on_hse06": ["Here a carrier lies mainly on the film's atoms beyond the defect's first neighbours at charge 0, in a trap that the film has anyway or that the defect made."]}, {"charges": "−1/−2", "above_valence_edge_in_hse06_ev": 3.37, "below_conduction_edge_in_hse06_ev": 0.22, "above_valence_edge_in_r2scan_ev": 3.08, "notes_on_hse06": ["Here a carrier lies mainly on the film's atoms beyond the defect's first neighbours at charge −2, in a trap that the film has anyway or that the defect made."]}, {"charges": "−2/−3", "above_valence_edge_in_hse06_ev": 2.93, "below_conduction_edge_in_hse06_ev": 0.66, "above_valence_edge_in_r2scan_ev": 1.68, "notes_on_hse06": ["Here a carrier lies mainly on the film's atoms beyond the defect's first neighbours at charge −2, in a trap that the film has anyway or that the defect made."]}, {"charges": "−1/−3", "above_valence_edge_in_hse06_ev": 3.15, "below_conduction_edge_in_hse06_ev": 0.44, "above_valence_edge_in_r2scan_ev": 2.38}], "vertical_levels": [{"from_charge": "−3", "to_charge": "−2", "above_valence_edge_in_hse06_ev": 1.03, "below_conduction_edge_in_hse06_ev": 2.56}], "gained_by_the_glass_itself_in_hse06_ev": 0.13, "gained_by_the_glass_itself_in_r2scan_ev": 0.01, "states_in_hse06": [{"charge": "0", "unpaired_electrons": 1, "carriers": "some trapped elsewhere in the film", "lowest_of_the_charges_tried_at_fermi_levels": "below 1.02 eV", "formation_energy_in_r2scan_ev": 4.8, "bonds_of_the_added_Sb": "O at 1.87, O at 1.96, O at 1.96, O at 1.99, O at 2.00, O at 2.00 Å", "atoms_with_most_spin": [{"atom": "O41", "spin": 0.55, "from_the_added_atom_angstrom": 9.1, "bonds": "W at 1.92, W at 2.08 Å"}, {"atom": "O56", "spin": 0.46, "from_the_added_atom_angstrom": 8.5, "bonds": "W at 1.99, W at 2.40, W at 2.40, W at 2.68 Å"}], "other_minima": [{"uncorrected_energy_over_this_in_hse06_ev": 0.06, "unpaired_electrons": 1}, {"uncorrected_energy_over_this_in_hse06_ev": 0.76, "unpaired_electrons": 1, "carriers": "on or beside the defect"}, {"uncorrected_energy_over_this_in_hse06_ev": 1.05, "unpaired_electrons": 1, "carriers": "on or beside the defect"}], "unpaired_electrons_tried_in_either_method": [1], "starts": {"HSE06": 4, "r²SCAN": 13}, "largest_force_ev_per_angstrom": 0.027, "relaxed_positions_of_atoms_that_moved_over_0.15_angstrom": {"O1": [7.69, -0.83, 10.28], "O2": [1.44, 8.09, 4.77], "O3": [3.21, 4.3, 7.32], "O4": [10.68, 8.31, 13.13], "O6": [5.73, 0.98, 13.85], "O7": [8.3, 0.63, 8.05], "O10": [-0.37, 13.07, 4.57], "O12": [3.68, 0.99, 5.89], "O13": [3.8, 5.67, 9.61], "O14": [5.6, 3.7, 13.97], "O15": [8.36, 7.22, 8.29], "O17": [5.1, 8.54, 4.89], "O19": [-0.38, 6.56, 6.14], "O20": [3.22, 6.16, 12.34], "O21": [6.36, 6.27, 9.96], "O22": [7.69, 1.08, 2.04], "O25": [-3.4, 6.73, 9.65], "O26": [6.03, 7.25, 2.51], "O27": [7.49, 4.75, 7.99], "O29": [2.72, 1.47, 2.78], "O35": [-1.19, 6.43, 11.58], "O39": [3.28, 3.29, 4.57], "O40": [10.33, 0.18, 14.28], "O41": [6.94, 8.93, 6.89], "O42": [3.33, 7.76, 6.75], "O43": [6.27, 10.68, 12.83], "O44": [9.8, 5.74, 13.04], "O47": [7.37, 1.79, 10.35], "O50": [-0.83, 8.04, 9.1], "O51": [8.54, 9.26, 11.68], "O52": [9.79, 8.66, 6.29], "O53": [9.42, 0.95, 11.74], "O55": [5.07, 8.07, 8.69], "O56": [6.12, 6.95, 6.56], "O59": [8.09, 7.74, 13.93], "O61": [7.87, 2.9, 12.93], "O62": [5.12, 0.4, 1.52], "O63": [0.8, 3.49, 8.33], "O64": [4.17, 2.8, 0.76], "O65": [1.51, 6.12, 8.08], "O66": [1.7, 1.84, 0.15], "O67": [0.14, -0.68, 9.17], "O68": [4.58, 2.17, 11.65], "O70": [-0.68, 0.93, 12.13], "O71": [8.75, 5.96, 6.08], "O73": [8.83, 6.81, 10.89], "O75": [3.21, 9.66, 3.19], "O76": [7.7, 7.89, 4.62], "O77": [8.14, 3.18, 5.77], "O78": [8.08, 4.28, 10.55], "O79": [5.48, 4.17, 6.13], "O80": [12.2, 3.77, 8.35], "O81": [4.62, 10.23, 7.19], "W83": [8.56, 2.71, 11.41], "W84": [4.63, 2.42, 13.52], "W85": [8.38, 7.76, 6.42], "W87": [4.91, 8.51, 6.71], "W88": [11.73, 5.16, 9.18], "W91": [6.82, 0.34, 0.82], "W92": [0.75, 1.66, 12.66], "W93": [4.54, 7.16, 10.11], "W94": [9.19, 7.66, 12.64], "W95": [9.37, -0.36, 13.01], "W97": [1.61, 9.16, 3.34], "W98": [6.12, 7.03, 4.16], "W99": [7.37, 4.61, 6.16], "W101": [2.06, 4.48, 8.8], "W102": [8.04, 5.9, 9.52], "W105": [0.14, 9.76, 8.62], "W107": [7.08, 0.3, 9.16], "Sb108": [3.29, 1.07, 1.05]}}, {"charge": "−1", "unpaired_electrons": 0, "lowest_of_the_charges_tried_at_fermi_levels": "above 1.02 eV and below 3.15 eV", "formation_energy_in_r2scan_ev": 5.27, "correction_included_in_hse06_ev": 0.05, "bonds_of_the_added_Sb": "O at 1.88, O at 1.96, O at 1.96, O at 1.99, O at 1.99, O at 2.00 Å", "other_minima": [{"uncorrected_energy_over_this_in_hse06_ev": 0.16, "unpaired_electrons": 0}], "unpaired_electrons_tried_in_either_method": [0], "starts": {"HSE06": 4, "r²SCAN": 14}, "largest_force_ev_per_angstrom": 0.037, "relaxed_positions_of_atoms_that_moved_over_0.15_angstrom": {"O2": [1.57, 8.15, 4.79], "O3": [3.2, 4.3, 7.28], "O4": [10.63, 8.23, 13.07], "O6": [5.73, 0.96, 13.84], "O10": [-0.35, 13.06, 4.55], "O12": [3.72, 1.04, 5.86], "O13": [3.77, 5.63, 9.6], "O14": [5.62, 3.69, 13.92], "O15": [8.16, 7.18, 8.43], "O16": [6.94, 5.43, 4.41], "O19": [-0.31, 6.63, 6.08], "O20": [3.24, 6.15, 12.3], "O21": [6.3, 6.05, 10.15], "O22": [7.71, 1.06, 2.0], "O24": [0.67, 9.69, 10.36], "O25": [-3.45, 6.7, 9.59], "O26": [6.07, 7.4, 2.58], "O27": [7.37, 4.71, 8.03], "O29": [2.72, 1.47, 2.76], "O35": [-1.26, 6.46, 11.55], "O37": [1.22, 10.43, 0.42], "O40": [10.3, -0.08, 14.24], "O41": [6.95, 9.12, 7.01], "O43": [6.23, 10.6, 12.78], "O44": [9.81, 5.65, 13.13], "O47": [7.22, 1.61, 10.71], "O50": [-0.9, 8.09, 9.08], "O51": [8.47, 9.1, 11.6], "O52": [9.69, 8.72, 6.56], "O53": [9.49, 0.89, 11.78], "O56": [6.02, 6.83, 6.54], "O59": [8.04, 7.64, 13.91], "O61": [7.98, 2.91, 13.05], "O62": [5.12, 0.4, 1.52], "O63": [0.81, 3.48, 8.33], "O64": [4.18, 2.79, 0.75], "O65": [1.5, 6.12, 8.08], "O66": [1.7, 1.84, 0.13], "O67": [0.18, -0.61, 9.15], "O68": [4.55, 2.16, 11.66], "O70": [-0.69, 0.92, 12.12], "O71": [8.66, 6.03, 6.2], "O73": [8.82, 6.6, 10.95], "O76": [7.68, 7.94, 4.75], "O77": [8.22, 3.31, 5.75], "O78": [8.1, 4.08, 10.5], "O79": [5.47, 4.13, 6.06], "O80": [12.2, 3.81, 8.33], "O81": [4.67, 10.13, 7.45], "W83": [8.55, 2.6, 11.51], "W84": [4.64, 2.4, 13.51], "W85": [8.22, 7.9, 6.61], "W88": [11.67, 5.19, 9.15], "W91": [6.82, 0.32, 0.8], "W92": [0.75, 1.65, 12.64], "W93": [4.55, 7.07, 10.2], "W94": [9.14, 7.53, 12.62], "W95": [9.33, -0.51, 12.94], "W99": [7.37, 4.7, 6.15], "W101": [2.08, 4.48, 8.77], "W102": [7.94, 5.74, 9.55], "Sb108": [3.3, 1.06, 1.02]}}, {"charge": "−2", "unpaired_electrons": 1, "carriers": "some trapped elsewhere in the film", "formation_energy_in_r2scan_ev": 8.35, "correction_included_in_hse06_ev": 0.1, "bonds_of_the_added_Sb": "O at 1.88, O at 1.96, O at 1.96, O at 1.99, O at 1.99, O at 2.00 Å", "atoms_with_most_spin": [{"atom": "W101", "spin": 0.61, "from_the_added_atom_angstrom": 7.7, "bonds": "O at 1.67, O at 1.95, O at 1.98, O at 2.00, O at 2.05, O at 2.22 Å"}], "other_minima": [{"uncorrected_energy_over_this_in_hse06_ev": 0.1, "unpaired_electrons": 1}, {"uncorrected_energy_over_this_in_hse06_ev": 0.54, "unpaired_electrons": 1, "carriers": "on or beside the defect"}], "unpaired_electrons_tried_in_either_method": [1], "starts": {"HSE06": 3, "r²SCAN": 14}, "largest_force_ev_per_angstrom": 0.017, "relaxed_positions_of_atoms_that_moved_over_0.15_angstrom": {"O3": [3.28, 4.34, 7.21], "O4": [10.59, 8.26, 12.94], "O6": [5.73, 0.96, 13.82], "O10": [-0.43, 13.09, 4.46], "O12": [3.62, 1.09, 5.91], "O13": [3.76, 5.61, 9.62], "O14": [5.64, 3.68, 13.92], "O15": [8.14, 7.18, 8.42], "O16": [6.98, 5.53, 4.33], "O19": [-0.31, 6.64, 6.05], "O20": [3.25, 6.15, 12.31], "O21": [6.3, 6.0, 10.13], "O22": [7.76, 1.05, 1.92], "O24": [0.7, 9.67, 10.33], "O25": [-3.45, 6.7, 9.52], "O26": [6.03, 7.54, 2.58], "O27": [7.38, 4.71, 7.95], "O29": [2.75, 1.48, 2.75], "O35": [-1.31, 6.55, 11.56], "O40": [10.23, -0.19, 14.07], "O41": [6.95, 9.15, 7.07], "O43": [6.18, 10.57, 12.68], "O44": [9.78, 5.68, 13.15], "O50": [-0.9, 8.11, 9.06], "O51": [8.41, 9.04, 11.43], "O52": [9.68, 8.76, 6.55], "O53": [9.52, 0.93, 11.72], "O56": [6.02, 6.87, 6.54], "O59": [8.0, 7.68, 13.81], "O61": [8.02, 2.99, 13.04], "O62": [5.15, 0.4, 1.5], "O63": [0.8, 3.47, 8.29], "O64": [4.18, 2.78, 0.75], "O65": [1.51, 6.15, 8.01], "O66": [1.71, 1.81, 0.13], "O67": [0.19, -0.59, 9.12], "O68": [4.56, 2.16, 11.65], "O70": [-0.68, 0.91, 12.11], "O71": [8.65, 6.09, 6.17], "O73": [8.83, 6.53, 10.9], "O76": [7.66, 8.03, 4.76], "O77": [8.24, 3.37, 5.63], "O78": [8.11, 4.02, 10.4], "O79": [5.51, 4.18, 5.94], "O80": [12.22, 3.82, 8.38], "W83": [8.56, 2.62, 11.5], "W84": [4.63, 2.41, 13.5], "W85": [8.22, 7.94, 6.59], "W86": [-2.23, 6.1, 13.29], "W88": [11.67, 5.21, 9.15], "W91": [6.82, 0.3, 0.75], "W92": [0.76, 1.63, 12.65], "W93": [4.55, 7.04, 10.21], "W94": [9.1, 7.54, 12.53], "W95": [9.24, -0.57, 12.76], "W98": [6.08, 7.17, 4.21], "W99": [7.37, 4.74, 6.05], "W101": [2.09, 4.41, 8.76], "W102": [7.93, 5.71, 9.48], "W105": [0.14, 9.77, 8.59], "Sb108": [3.32, 1.05, 1.02]}}, {"charge": "−3", "unpaired_electrons": 0, "carriers": "on or beside the defect", "lowest_of_the_charges_tried_at_fermi_levels": "above 3.15 eV", "formation_energy_in_r2scan_ev": 10.03, "correction_included_in_hse06_ev": 0.31, "bonds_of_the_added_Sb": "O at 1.98, O at 2.02, O at 2.08, O at 2.40 Å", "other_minima": [{"uncorrected_energy_over_this_in_hse06_ev": 0.91, "unpaired_electrons": 2, "carriers": "some trapped elsewhere in the film"}, {"uncorrected_energy_over_this_in_hse06_ev": 1.27, "unpaired_electrons": 0, "carriers": "some trapped elsewhere in the film"}], "unpaired_electrons_tried_in_either_method": [0, 2], "starts": {"HSE06": 4, "r²SCAN": 33}, "largest_force_ev_per_angstrom": 0.043, "relaxed_positions_of_atoms_that_moved_over_0.15_angstrom": {"O1": [7.74, -0.88, 10.77], "O2": [1.58, 8.15, 4.57], "O3": [3.17, 4.22, 7.05], "O4": [10.74, 8.22, 12.62], "O5": [3.1, 4.02, -1.33], "O6": [5.62, 1.02, 13.89], "O7": [8.04, 0.76, 8.61], "O8": [-0.21, 8.08, -0.23], "O9": [2.21, 5.71, 5.34], "O10": [0.6, 12.89, 5.03], "O11": [12.05, 4.35, -0.18], "O12": [4.62, 1.14, 4.86], "O13": [3.58, 5.59, 9.28], "O14": [5.0, 3.64, 13.78], "O15": [7.99, 7.18, 8.64], "O16": [7.07, 5.68, 4.44], "O17": [5.1, 8.72, 5.17], "O18": [1.69, 6.56, -0.93], "O19": [-0.35, 6.58, 5.67], "O20": [3.38, 5.51, 11.82], "O21": [6.09, 5.82, 10.16], "O22": [7.7, 1.26, 2.02], "O23": [0.1, 3.48, 12.08], "O24": [0.75, 9.51, 10.35], "O25": [-3.51, 6.82, 9.75], "O26": [6.2, 7.73, 2.71], "O27": [7.36, 4.72, 8.01], "O28": [2.76, -0.18, 9.14], "O29": [2.24, 1.68, 2.82], "O30": [1.2, 8.6, 12.75], "O31": [1.39, 4.74, 10.29], "O32": [3.53, 8.11, -0.04], "O33": [2.95, 2.75, 9.26], "O34": [4.56, 6.11, 4.4], "O35": [-1.32, 6.39, 11.65], "O36": [5.9, 9.83, 0.38], "O37": [1.49, 9.8, 1.15], "O38": [5.17, 7.43, 11.92], "O39": [3.46, 3.44, 4.3], "O40": [10.28, -0.17, 14.02], "O41": [6.83, 9.17, 7.29], "O43": [6.21, 10.66, 12.75], "O44": [9.87, 5.74, 13.26], "O45": [1.69, 7.53, 1.82], "O46": [0.75, 8.63, 7.14], "O47": [6.95, 1.57, 10.97], "O48": [1.13, 10.58, 3.51], "O49": [3.19, 0.0, 13.11], "O50": [-0.81, 7.85, 9.12], "O51": [8.32, 8.99, 11.5], "O52": [9.58, 8.89, 6.92], "O53": [9.37, 0.98, 11.75], "O54": [10.12, 3.44, 11.7], "O56": [6.0, 6.88, 6.65], "O58": [5.14, 1.21, 9.17], "O59": [8.34, 7.87, 14.02], "O60": [4.61, -0.55, 10.99], "O61": [7.77, 3.07, 13.1], "O62": [5.18, 0.37, 1.65], "O63": [0.7, 3.38, 7.98], "O64": [3.83, 2.67, 0.76], "O65": [1.33, 6.0, 7.75], "O66": [1.28, 2.1, -0.23], "O67": [0.17, -0.85, 9.27], "O68": [4.24, 1.96, 11.58], "O69": [1.72, 1.21, 11.11], "O70": [-1.03, 0.94, 11.79], "O71": [8.67, 6.2, 6.36], "O72": [6.1, 7.11, 0.13], "O73": [8.52, 6.41, 11.15], "O74": [2.91, 7.95, 10.61], "O75": [3.6, 9.26, 2.95], "O76": [7.69, 8.17, 4.98], "O77": [8.35, 3.5, 5.68], "O78": [7.99, 3.91, 10.37], "O79": [5.57, 4.23, 5.96], "O80": [11.92, 3.63, 8.46], "W82": [3.88, 4.71, 5.38], "W83": [8.35, 2.6, 11.6], "W84": [4.25, 2.17, 13.49], "W85": [8.14, 8.01, 6.84], "W86": [-2.26, 6.03, 13.38], "W88": [11.6, 5.09, 9.25], "W89": [2.95, 1.2, 4.5], "W90": [1.21, 7.05, 6.1], "W91": [6.74, 0.43, 0.91], "W92": [0.41, 1.71, 12.24], "W94": [9.16, 7.57, 12.56], "W95": [9.21, -0.56, 12.78], "W97": [1.94, 8.98, 2.96], "W98": [6.15, 7.31, 4.33], "W99": [7.42, 4.83, 6.13], "W100": [3.57, 1.28, 9.99], "W101": [1.93, 4.41, 8.46], "W102": [7.76, 5.67, 9.62], "W103": [1.85, 4.66, 12.09], "W104": [5.25, 8.39, -0.53], "W105": [0.16, 9.56, 8.63], "W106": [1.55, 8.4, -0.02], "W107": [6.88, 0.13, 9.64], "Sb108": [2.62, 1.07, 0.97]}}]}